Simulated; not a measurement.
{"formula": "Pt2Ge", "space_group": "P4/nmm", "property": "optical response and colour of a metal", "method": {"name": "r²SCAN", "program": "dft", "known_error": "In our tests on 21 metals, its reflectance near 633 nm missed the measured one by 4 percentage points in the median, but by 19 to 28 in copper, TiN and AuAl₂, and in an earlier test by 38 in VN."}, "notes": ["The spectrum is that of independent particles, without local fields or spin–orbit coupling. The free electrons' damping isn't calculated, but taken as 0.1 eV. The transitions between bands are smeared by 0.1 eV, and their lifetimes, which would smooth peaks and dips, are left out.", "A reflectance is a flat surface's at normal incidence, and the colour is that of its mirror reflection in daylight. They and ε are means over polarisations. The film is free-standing and has that mean ε, and the sunlight is AM1.5G. The sphere is far smaller than the wavelength, and a value for a range is a mean over photon energy.", "The lowest plasmon is taken as the first energy at which ε₁ rises through zero with an ε₂ under 2, or under 5 if that zero is sharp. The strongest peak of energy loss can lie far higher. Over 8 eV ε₁ often grazes zero, so the plasmon can be many eV wide, and another zero could have counted. Its energy hasn't been tested against measurement."], "values": {"unscreened_plasma_energy_of_free_electrons_eV": 3.33, "least_unscreened_plasma_energy_over_polarisations_eV": 2.64, "polarisation_of_plasmon_and_onset": "across c", "lowest_plasmon_eV": 16.25, "interband_onset_eV": null, "reflectance_percent": {"450 nm": 48, "550 nm": 52, "633 nm": 55, "650 nm": 56}, "permittivity_at_633_nm": {"ε1": -2.6, "ε2": 20}, "interband_ε2": {"0.5 eV": 29, "0.75 eV": 30, "1 eV": 45, "1.25 eV": 48, "1.5 eV": 40, "2 eV": 20, "3 eV": 13, "5 eV": 9.4}, "plasmonic_quality_−ε1/ε2_at_633_nm": 0.13, "colour_CIELAB": {"L*": 78, "a*": 0, "b*": 5, "C*": 5}, "sunlight_absorbed_by_an_opaque_piece_percent": 42, "daylight_through_a_10_nm_film_percent": 25, "width_of_hyperbolic_range_eV": 0.0, "absorption_of_a_small_sphere_in_water_um2_per_um3": {"400 to 700 nm": 15, "700 to 1350 nm": 3.7}, "mean_interband_ε2_from_800_to_2500_nm": 39}, "structure": {"origin_choice": 2, "cell": {"a": 3.859, "c": 6.393}, "sites": [["Pt", "2a", 0.75, 0.25, 0], ["Pt", "2c", 0.25, 0.25, 0.3675], ["Ge", "2c", 0.25, 0.25, 0.7376]], "relaxed_in": "r²SCAN", "starting_structure": "a calculated one from the Alexandria database"}, "ground_state": {"method": "r²SCAN", "program": "dft", "energy_above_hull_meV_per_atom": 112, "magnetic_order": "none"}, "notes_on_the_results": {"notes": ["The free electrons' plasma energy is 3.33 eV (3.6 across c and 2.6 along c). The plasmon is given for light polarised across c, where the crystal conducts best. That polarisation's ε₁ first rises through zero at 0.61 eV, but with an ε₂ of 33 that is too damped to count as a plasmon. The lowest zero that is sharp, or has little loss, is the plasmon at 16.25 eV.", "Up to 8 eV, the mean ε₂ of the transitions between bands has a local peak of 50 at 1.2 eV. For light polarised across c, the ε₂ of the transitions between bands is already over 1 at 0.3 eV, the lowest energy that is looked at, so no onset is given. A clear window, in which it stays under 1 just above the plasmon, is looked for only where the plasmon lies under 5 eV.", "At 633 nm, by axis, ε is 0.23 + 17i across c and −8.3 + 26i along c. Depending on the polarisation, it reflects 51% across c and 64% along c, a contrast of 14 points by the unrounded values.", "The absorption of a small sphere of it in water has no strong, clear peak between 0.5 and 5 eV, but rises to 49 μm² per μm³ by 5 eV. The sphere's plasmon needs ε₁ near −3.5 and a small ε₂.", "From 3.81 eV to 5.95 eV, ε₁ is negative for one polarisation and positive for another, and that is the widest of several such stretches. But to count as hyperbolic it has to be larger in size than ε₂ in both, and no such range is 0.05 eV wide. Within that stretch it comes nearest at 4.36 eV, where ε is −1.9 + 10i across c and 3.9 + 10i along c.", "The remaining notes are on the crystal's structure and ground state.", "The crystal lies 112 meV per atom above another structure of this formula, one built by analogy with a form of Pt₂Si, in space group I4/mmm."]}, "run_times": {"this_property": ["r²SCAN single point with independent-particle optics (6 atoms, 640 k-points, 320-point k-mesh for the optics, 102 bands, k·p interpolation between the k-points): 70 s on 4 vCPUs (AMD EPYC)."]}}